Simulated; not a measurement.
{"series": "Scattering at the faces of Cu2Al3 (D513), flat and bare", "what_changes": "the face", "about": "These values are gathered from the members' own records, and the series may have further members that aren't given here. A pair of members is compared in the methods that have both. The methods disagree on it if two put it in opposite orders, each by more than any stated margin, and it's otherwise too close to tell if one is within that margin. Signs are counted likewise. A percentage is null where the mean size is within the margin. Agreement between methods doesn't show that they're right.", "quantities": [{"quantity": "drift_lost", "methods_and_checks": ["Plane-wave PAW DFT in the DFT code gave the probabilities with which the face reflects each Bloch state at the Fermi level of a half-infinite crystal into each other one. Boltzmann's equation then gave what that costs a current along the face, with the crystal's own band velocities and one mean free path for all states. Nothing is fitted. Each face is flat, and was relaxed in r²SCAN in its smallest repeat. All methods share those structures. Faces and their endings were chosen by their geometry, and not by their energies. drift_lost is 0 for a face that keeps every electron's velocity along it, and 1 for a diffuse one, and it passes 1 where electrons are turned back. One minus it is the specularity that gives a thick film the same resistivity under Fuchs' boundary condition on this crystal's own Fermi surface. That isn't the one that the free-electron formula would fit, nor the share that keeps its wavevector. The added resistivity times the thickness is for one such face on a film that is much thicker than the mean free path, and doesn't depend on that path. Both are means over the current's directions in the face, unless one is named. A point defect's cross-section is the rise in drift_lost over the flat bare face's, times the area for each defect. The atoms are frozen. Left out are roughness on scales beyond the cell, any conduction by surface states or by a covering layer itself, collisions while an electron lingers at the face, and a thin film's own quantised bands. This method missed its lab check. The main method differed from 14 measured rises in resistivity of thin single-crystal films, of 6 elemental metals, by a factor of 1.8 on average (all too low), with a guessed roughness or cover and the other face diffuse. In the one magnet it was over fourfold too low. It differed from 12 measured effects of covering or roughening a face by a factor of 2.0 on average, and on differences between one metal's covers did hardly better than predicting none. Nearly all of those measurements are from one laboratory. No compound has a firm check. Earlier calculations of scattering at faces missed too. For adsorbates in eight small cells, a cutoff of 570 eV, a thicker slab and a denser self-consistent mesh each moved drift_lost by at most 1.5%, four times the summed k-points by at most 3% (but one bare face's by 7%), and a deeper and finer relaxation by at most 6%. Cells 1.5 times as wide moved it by at most 3% for four rough faces and by +13% for an oxidised one, and raised four lone adsorbates' cross-sections by 0 to 23%. A smearing of 0.2 eV can itself change a face's reflections. Quantum wave packets, in tight-binding models fitted to DFT, were run on wide unrelaxed films 4 to 10 nm thick, with a lifetime of 15 fs. Their rise over the bulk's resistivity was the following multiple of this model's for the same finite film: 1.07 to 1.4 for rough Cu(111) and Cu(100), 1.4 to 1.6 for rough Rh(111), 1.6 to 2.4 for rough Mo(100), 0.8 to 0.9 for flat Cu(111), 1.2 to 1.3 for flat Rh(111), and 1.6 to 1.9 for flat Mo(100). On flat Cu(100) they gave a rise of 2 to 4%, where this model gives under 0.5%."], "members": [{"member": "Cu2Al3(0001), ending in Al that lies 0.95 Å above the next layer, of Cu", "r²SCAN": 0.512, "PBEsol": 0.518, "LAK": 0.505}, {"member": "Cu2Al3(11-20)", "r²SCAN": 0.295, "PBEsol": 0.27, "LAK": 0.309}], "agreement": {"margin": 0.02, "all methods": {"on_each_member's_sign": {"agree": 2, "disagree": 0}, "on_each_pair's_order": {"agree": 1, "disagree": 0}}, "PBEsol against r²SCAN": {"on_each_member's_sign": {"agree": 2, "disagree": 0}, "on_each_pair's_order": {"agree": 1, "disagree": 0}, "mean_difference": -0.0095, "mean_absolute_difference_as_percent_of_the_mean_size": 3.8, "mean_absolute_difference_in_changes_between_members_as_percent_of_their_mean_size": 14.3}, "LAK against r²SCAN": {"on_each_member's_sign": {"agree": 2, "disagree": 0}, "on_each_pair's_order": {"agree": 1, "disagree": 0}, "mean_difference": 0.0035, "mean_absolute_difference_as_percent_of_the_mean_size": 2.6, "mean_absolute_difference_in_changes_between_members_as_percent_of_their_mean_size": 9.7}}}, {"quantity": "one face's added resistivity times the film's thickness, in µΩ cm nm", "methods_and_checks": ["Plane-wave PAW DFT in the DFT code gave the probabilities with which the face reflects each Bloch state at the Fermi level of a half-infinite crystal into each other one. Boltzmann's equation then gave what that costs a current along the face, with the crystal's own band velocities and one mean free path for all states. Nothing is fitted. Each face is flat, and was relaxed in r²SCAN in its smallest repeat. All methods share those structures. Faces and their endings were chosen by their geometry, and not by their energies. drift_lost is 0 for a face that keeps every electron's velocity along it, and 1 for a diffuse one, and it passes 1 where electrons are turned back. One minus it is the specularity that gives a thick film the same resistivity under Fuchs' boundary condition on this crystal's own Fermi surface. That isn't the one that the free-electron formula would fit, nor the share that keeps its wavevector. The added resistivity times the thickness is for one such face on a film that is much thicker than the mean free path, and doesn't depend on that path. Both are means over the current's directions in the face, unless one is named. A point defect's cross-section is the rise in drift_lost over the flat bare face's, times the area for each defect. The atoms are frozen. Left out are roughness on scales beyond the cell, any conduction by surface states or by a covering layer itself, collisions while an electron lingers at the face, and a thin film's own quantised bands. This method missed its lab check. The main method differed from 14 measured rises in resistivity of thin single-crystal films, of 6 elemental metals, by a factor of 1.8 on average (all too low), with a guessed roughness or cover and the other face diffuse. In the one magnet it was over fourfold too low. It differed from 12 measured effects of covering or roughening a face by a factor of 2.0 on average, and on differences between one metal's covers did hardly better than predicting none. Nearly all of those measurements are from one laboratory. No compound has a firm check. Earlier calculations of scattering at faces missed too. For adsorbates in eight small cells, a cutoff of 570 eV, a thicker slab and a denser self-consistent mesh each moved drift_lost by at most 1.5%, four times the summed k-points by at most 3% (but one bare face's by 7%), and a deeper and finer relaxation by at most 6%. Cells 1.5 times as wide moved it by at most 3% for four rough faces and by +13% for an oxidised one, and raised four lone adsorbates' cross-sections by 0 to 23%. A smearing of 0.2 eV can itself change a face's reflections. Quantum wave packets, in tight-binding models fitted to DFT, were run on wide unrelaxed films 4 to 10 nm thick, with a lifetime of 15 fs. Their rise over the bulk's resistivity was the following multiple of this model's for the same finite film: 1.07 to 1.4 for rough Cu(111) and Cu(100), 1.4 to 1.6 for rough Rh(111), 1.6 to 2.4 for rough Mo(100), 0.8 to 0.9 for flat Cu(111), 1.2 to 1.3 for flat Rh(111), and 1.6 to 1.9 for flat Mo(100). On flat Cu(100) they gave a rise of 2 to 4%, where this model gives under 0.5%."], "members": [{"member": "Cu2Al3(0001), ending in Al that lies 0.95 Å above the next layer, of Cu", "r²SCAN": 14.61, "PBEsol": 13.97, "LAK": 14.67}, {"member": "Cu2Al3(11-20)", "r²SCAN": 8.37, "PBEsol": 7.27, "LAK": 8.8}], "agreement": {"margin": 0.3, "all methods": {"on_each_member's_sign": {"agree": 2, "disagree": 0}, "on_each_pair's_order": {"agree": 1, "disagree": 0}}, "PBEsol against r²SCAN": {"on_each_member's_sign": {"agree": 2, "disagree": 0}, "on_each_pair's_order": {"agree": 1, "disagree": 0}, "mean_difference": -0.87, "mean_absolute_difference_as_percent_of_the_mean_size": 7.6, "mean_absolute_difference_in_changes_between_members_as_percent_of_their_mean_size": 7.4}, "LAK against r²SCAN": {"on_each_member's_sign": {"agree": 2, "disagree": 0}, "on_each_pair's_order": {"agree": 1, "disagree": 0}, "mean_difference": 0.245, "mean_absolute_difference_as_percent_of_the_mean_size": 2.1, "mean_absolute_difference_in_changes_between_members_as_percent_of_their_mean_size": 5.9}}}]}